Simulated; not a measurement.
{"formula": "Mg(NO3)2·2H2O", "space_group": "P2_1/c", "property": "large polarons", "method": {"name": "r²SCAN+rVV10, by Fröhlich's model and Feynman's solution of it, from the band masses, the Born charges and the vibrations at Γ, with the response to a field in r²SCAN", "program": "dft", "known_error": "In our tests on six simple semiconductors and halides, the electrons' coupling lay within 20% of the value that follows from measurements in five (listed by Devreese, arXiv:cond-mat/0004497) and was half of it in CuCl (whose measured phonon we took from memory), and holes, edges of d or f bands and compounds of Pb, Bi or Po weren't tested."}, "notes": ["Masses are in electron masses, at the polar phonons' energy from each band edge, and α is the Fröhlich coupling. The model leaves out short-range forces, which can trap a carrier whatever its α.", "The remaining notes are on the crystal's structure and ground state.", "The gap in r²SCAN+rVV10 is typically 20 to 30% too narrow, by our tests."], "caution": "Some of these results are doubtful; see the notes after them.", "values": {"electron_frohlich_coupling": 7.15, "electron_polaron_binding_meV": null, "electron_polaron_mass_m_e": null, "hole_frohlich_coupling": 9.87, "hole_polaron_binding_meV": null, "hole_polaron_mass_m_e": null, "mean_longitudinal_polar_phonon_meV": 66}, "structure": {"cell": {"a": 5.682, "b": 5.862, "c": 8.504, "beta": 91.21}, "sites": [["Mg", "2a", 0, 0, 0], ["N", "4e", 0.2508, 0.1543, 0.3025], ["H", "4e", 0.3261, 0.7003, 0.0971], ["H", "4e", 0.3963, 0.7009, 0.4384], ["O", "4e", 0.0605, 0.1144, 0.2311], ["O", "4e", 0.2592, 0.7409, 0.4988], ["O", "4e", 0.2481, 0.2314, 0.9275], ["O", "4e", 0.4413, 0.0825, 0.2537]], "relaxed_in": "r²SCAN+rVV10", "starting_structure": "a calculated one from the Materials Project"}, "ground_state": {"method": "r²SCAN+rVV10", "program": "dft", "energy_above_hull_meV_per_atom": 0, "magnetic_order": "none"}, "notes_on_the_results": {"notes": ["ε∞ is 2.36 and ε₀ is 4.86, and 1/ε∞ − 1/ε₀, as a mean over directions, is 0.219. The longitudinal polar modes that screen most lie between 21 and 183 meV. One mean stands for them only roughly.", "Electrons, at Γ: the conductivity mass is 4.1, and α uses ⟨√m⟩² = 4.5. Summed over the polar modes, α is 7.15, and with a mean phonon of 66 meV the length √(ħ/2mω) is 3.6 Å. The polaron is bound by 550 meV, and its mass is 130. With the band's anisotropy, the coupling is taken to add to the polaron's mass as α = 7.98 would in a round band. By direction and band, the masses run from about 2.5 to 9.2 or more, so one mass stands for them only roughly. The polaron's binding and mass count as no value, since so strongly coupled a carrier may well trap itself and hop, which a large polaron's model doesn't describe.", "Holes, at Γ: the conductivity mass is 7.4, and α uses ⟨√m⟩² = 8.4. Summed over the polar modes, α is 9.87, and with a mean phonon of 66 meV the length √(ħ/2mω) is 2.6 Å. The polaron is bound by 867 meV, and its mass is 2000. With the band's anisotropy, the coupling is taken to add to the polaron's mass as α = 11.88 would in a round band. By direction and band, the masses run from about 4.0 to 23 or more, so one mass stands for them only roughly. The polaron's binding and mass count as no value, since so strongly coupled a carrier may well trap itself and hop, which a large polaron's model doesn't describe."]}, "run_times": {"this_property": ["r²SCAN+rVV10 finite-difference Γ-point phonons with their ground state (30 atoms, 36 k-points): 3.9 min on 16 vCPUs (AMD EPYC).", "r²SCAN DFPT permittivity and Born charges with their ground state (30 atoms, 36 k-points, further k-points of its own for the field's response): 15 s on 16 vCPUs (AMD EPYC).", "r²SCAN+rVV10 single point with band energies (30 atoms, 36 k-points, bands at 105 k-points): 13 s on 16 vCPUs (AMD EPYC).", "Together these used 69 vCPU-minutes."]}}